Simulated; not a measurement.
{"formula": "Ta2MoO6", "space_group": "C2/m", "property": "relaxed structure and formation energy", "method": {"name": "r²SCAN", "program": "dft", "known_error": "On oxides and halides in our tests, it missed measured formation enthalpies by 0.07 eV per atom and volumes by 1% on average. Its competing phases and elements may have used any of our builds. Put on one zero, their energies agreed within 0.13 meV per atom in nine of ten, but about one magnetic run in fifty ended in another state."}, "notes": ["A learned potential took the relaxation's first steps, and DFT finished it. No distortion of lower symmetry was looked for, except any that an order of spins or orbitals brings, so the crystal may be unstable against one.", "The values with spin–orbit coupling rest on a further run, with no atom moved and the spins started along c. All the others leave it out.", "The hull is built from a list of measured and predicted phases of these elements, in the same method. Most of those were relaxed by a learned potential and then loosely by DFT, which in a few left the potential's cell as it was.", "In our tests the cohesive energies of 22 transition metals missed by 0.4 eV per atom on average, and a compound carries its elements' errors in proportion.", "A label such as Ta1 counts that element's sites, in the structure's order.", "The formation energy is relative to bcc Ta, bcc Mo and O₂ molecules.", "Its gap is called direct or indirect in the zone of the magnetic cell, which is twice as large as the crystal's primitive cell and folds its bands.", "r²SCAN can choose the wrong magnetic order, or give one to a crystal that really has none."], "caution": "Some of these results are doubtful; see the notes after them.", "values": {"formation_energy_eV_per_atom": -2.575, "energy_above_hull_meV_per_atom": 180, "cohesive_energy_eV_per_atom": 6.86, "band_gap_eV": 0.47, "gap_is_direct": false, "least_direct_gap_eV": 0.61, "density_g_per_cm3": 8.72, "volume_Å3_per_atom": 11.73, "magnetic_order": "antiferromagnetic", "kind_of_order_is_decided_in_this_method": true, "net_moment_μB_per_formula_unit": 0.0, "formation_energy_with_spin_orbit_eV_per_atom": -2.571, "band_gap_with_spin_orbit_eV": 0.45, "dimensions_of_bonding": 3, "is_polar": false, "nearest_neighbours_Å": {"Ta–O": 1.97, "Mo–O": 2.05}, "neighbours": {"Ta1": "6 O (2 at 2.01, 2 at 2.03 and 2 at 2.12 Å) and 1 Ta at 2.64 Å [TaO₆ octahedron, angles 80 to 99°]", "Ta2": "6 O (2 at 1.97, 2 at 2.00 and 2 at 2.01 Å) [TaO₆ octahedron, angles 82 to 95°]", "Mo": "6 O at 2.05 to 2.19 Å [MoO₆ octahedron, angles 88 to 94°]", "O1, O2, O3 and O4": "2 Ta at 1.97 to 2.12 Å and 1 Mo at 2.05 to 2.19 Å"}, "shortest_distances_of_other_pairs_Å": {"Ta–Mo": 3.69}, "lowest_mixture_of_other_formulas": [{"formula": "Ta2O5", "space_group": "C2/c", "share_of_atoms": 0.778, "formation_energy_eV_per_atom": -3.09, "structure_is_by_analogy": true}, {"formula": "MoO2", "space_group": "P2_1/c", "share_of_atoms": 0.167, "formation_energy_eV_per_atom": -2.11, "structure_is_from": "the Materials Project"}, {"formula": "Mo", "share_of_atoms": 0.056}], "energy_above_that_mixture_meV_per_atom": 180}, "structure": {"cell": {"a": 10.368, "b": 8.918, "c": 5.198, "beta": 118.56}, "sites": [["Ta", "4g", 0, 0.1481, 0], ["Ta", "4h", 0, 0.33, 0.5], ["Mo", "4i", 0.2587, 0, 0.7595], ["O", "4i", 0.1298, 0, 0.3124], ["O", "4i", 0.3835, 0, 0.2398], ["O", "8j", 0.1155, 0.3266, 0.2903], ["O", "8j", 0.1197, 0.1724, 0.792]], "relaxed_in": "r²SCAN", "before_relaxation": {"source": "a calculated one from the Alexandria database", "space_group": "P-31m", "cell": {"a": 5.242, "c": 4.712}, "sites": [["Ta", "2c", "1/3", "2/3", 0], ["Mo", "1b", 0, 0, 0.5], ["O", "6k", 0.347, 0, 0.2314]]}}, "notes_on_the_results": {"notes": ["The crystal's relaxation began in space group P-31m with 9 atoms in the primitive cell, and didn't keep that symmetry.", "Through its 6 O, each Ta shares edges with 3 Ta, and corners with 6 Mo. Through its 6 O, Mo shares corners with 12 Ta.", "Another structure of this formula, one built by analogy with a form of CrTa₂O₆, in space group P4_2/mnm, lies 93 meV per atom below the crystal. That structure has a formation energy of −2.668 eV per atom and 11.8 Å³ per atom, and is listed with 18 atoms in its primitive cell. On its own mesh of k-points, that structure's gap is 0.6 eV in r²SCAN (a full calculation may find another magnetic order, and a gap that differs by about 1 eV).", "The pattern of the opposed spins is in doubt, since the order that was lowest in rougher runs seems to lack a change of structure by which the ground state gained.", "Without a U, the gap in r²SCAN of a compound with moments on an open d shell can be several times too narrow."]}, "run_times": {"relaxation_and_ground_state": ["The learned potential PET-MAD, first guess at the structure, which DFT may not use (9 atoms): 11 s on 4 vCPUs (AMD EPYC).", "r²SCAN single point, 17 runs: from 4 s (9 atoms, 252 k-points, light settings) to 2.3 min (18 atoms, 768 k-points, spin-polarised) on 4 vCPUs, summing to 7.5 min.", "r²SCAN single point, 6 runs (spin-polarised): from 8 s (18 atoms, 144 k-points, light settings) to 1.8 min (36 atoms, 384 k-points) on 16 vCPUs (AMD EPYC), summing to 4.1 min.", "r²SCAN relaxation, 4 runs (spin-polarised): from 21 s (9 atoms, 8×8×8 k-mesh, 7 steps) to 2.3 min (18 atoms, 180 k-points, 11 steps) on 4 vCPUs, summing to 6.0 min.", "r²SCAN relaxation, 2 runs (36 atoms, spin-polarised): 5 s (63 k-points, 7 steps) and 8 s (98 k-points, 14 steps) on one H100 GPU.", "r²SCAN relaxation (9 atoms, 900 k-points, spin-polarised, 8 steps): 27 s on 16 vCPUs (AMD EPYC).", "r²SCAN single point with band energies, 2 runs (36 atoms, spin-polarised): 19 s (36 k-points, bands at 11 k-points) and 1.9 min (384 k-points, bands at 108 k-points) on 16 vCPUs (AMD EPYC).", "r²SCAN single point with band energies (36 atoms, 384 k-points, bands at 55 k-points, spin-polarised): 5 s on one H100 GPU.", "r²SCAN+SOC single point with band energies (36 atoms, 36 k-points, bands at 11 k-points): 17 s on one H100 GPU.", "Together these used 2.7 vCPU-hours and 36 s of an H100."]}}